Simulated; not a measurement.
{"formula": "RuGe2", "space_group": "C2/m", "property": "band gap under pressure", "method": {"name": "r²SCAN, from cells of slightly less and more volume with the shape and atoms relaxed, at 0 K", "program": "dft", "known_error": "In our tests of r²SCAN on nine mostly stiff crystals without moments, the gap's dE/d ln V was on average 1.0 eV from the measured one and its dE/dP 7 meV per GPa, though a soft crystal's error per GPa can be many times that."}, "notes": ["The remaining notes are on the crystal's structure and ground state.", "In an intermetallic compound, boride, carbide or silicide of a transition metal, the gap in r²SCAN can be too wide as well as too narrow."], "caution": "Some of these results are doubtful; see the notes after them.", "structure": {"cell": {"a": 8.765, "b": 3.176, "c": 7.358, "beta": 109.95}, "sites": [["Ru", "4i", 0.1424, 0, 0.2077], ["Ge", "4i", 0.1545, 0, 0.8591], ["Ge", "4i", 0.3778, 0, 0.5407]], "relaxed_in": "r²SCAN", "starting_structure": "a calculated one from the Alexandria database"}, "values": {"gap_slope_with_pressure_meV_per_GPa": 6.7, "gap_slope_with_log_volume_eV": -0.96, "least_direct_gap_slope_with_log_volume_eV": -2.05, "hydrostatic_bulk_modulus_GPa": 143}, "ground_state": {"method": "r²SCAN", "program": "dft", "energy_above_hull_meV_per_atom": 86, "band_gap_eV": 0.23, "magnetic_order": "none"}, "notes_on_the_results": {"notes": ["With 1% less and more volume (steps of 0.01 in ln V), and the shape and atoms relaxed, the pressure changes by +1.47 and −1.40 GPa, which is a bulk modulus of 143 GPa. Each 1% of volume changes a by 0.18%, b by 0.50% and c by 0.26%, and the angles too.", "The r²SCAN gap changes by +10 meV when squeezed and by −10 meV when stretched, so dE/d ln V is −0.96 eV and dE/dP is 6.7 meV per GPa.", "The least direct gap changes by +20 meV when squeezed and by −21 meV when stretched, so its dE/d ln V is −2.05 eV and its dE/dP is 14.3 meV per GPa.", "A slope of under 1 eV in the volume is within the method's error, so even its sign is unsure.", "The remaining notes are on the crystal's structure and ground state.", "Another structure of this formula, one built by analogy with a form of OsGe₂, in space group C2/m too but with its atoms arranged differently, lies 40 meV per atom below the crystal."]}, "run_times": {"this_property": ["r²SCAN relaxation in a fixed cell, 7 runs (6 atoms, 400 k-points): from 7 s (1 step) to 23 s (4 steps) on 16 vCPUs (Intel Xeon), summing to 85 s.", "r²SCAN single point with band energies, 3 runs (6 atoms, 240 k-points): from 9 s (bands at 344 k-points) to 17 s (bands at 345 k-points) on 16 vCPUs (Intel Xeon), summing to 35 s.", "Together these used 32 vCPU-minutes."]}}